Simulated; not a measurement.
{"formula": "La2MgPd3Si4", "space_group": "P-4m2", "property": "optical response and colour of a metal", "method": {"name": "r²SCAN", "program": "dft", "known_error": "In our tests on 21 metals, its reflectance near 633 nm missed the measured one by 4 percentage points in the median, but by 19 to 28 in copper, TiN and AuAl₂, and in an earlier test by 38 in VN."}, "notes": ["The spectrum is that of independent particles, without local fields or spin–orbit coupling. The free electrons' damping isn't calculated, but taken as 0.1 eV. The transitions between bands are smeared by 0.1 eV, and their lifetimes, which would smooth peaks and dips, are left out.", "A reflectance is a flat surface's at normal incidence, and the colour is that of its mirror reflection in daylight. They and ε are means over polarisations. The film is free-standing and has that mean ε, and the sunlight is AM1.5G. The sphere is far smaller than the wavelength, and a value for a range is a mean over photon energy.", "r²SCAN misplaces the f levels of La, so the transitions from or to them are unreliable.", "The lowest plasmon is taken as the first energy at which ε₁ rises through zero with an ε₂ under 2, or under 5 if that zero is sharp. The strongest peak of energy loss can lie far higher. Over 8 eV ε₁ often grazes zero, so the plasmon can be many eV wide, and another zero could have counted. Its energy hasn't been tested against measurement."], "values": {"unscreened_plasma_energy_of_free_electrons_eV": 4.44, "least_unscreened_plasma_energy_over_polarisations_eV": 2.77, "polarisation_of_plasmon_and_onset": "across c", "lowest_plasmon_eV": 14.62, "interband_onset_eV": null, "reflectance_percent": {"450 nm": 43, "550 nm": 47, "633 nm": 51, "650 nm": 50}, "permittivity_at_633_nm": {"ε1": -0.16, "ε2": 16}, "interband_ε2": {"0.5 eV": 55, "0.75 eV": 25, "1 eV": 23, "1.25 eV": 18, "1.5 eV": 16, "2 eV": 16, "3 eV": 10, "5 eV": 7.3}, "plasmonic_quality_−ε1/ε2_at_633_nm": 0.01, "colour_CIELAB": {"L*": 74, "a*": 2, "b*": 5, "C*": 5}, "sunlight_absorbed_by_an_opaque_piece_percent": 45, "daylight_through_a_10_nm_film_percent": 33, "width_of_hyperbolic_range_eV": 0.0, "absorption_of_a_small_sphere_in_water_um2_per_um3": {"400 to 700 nm": 19, "700 to 1350 nm": 7.8}, "mean_interband_ε2_from_800_to_2500_nm": 24}, "structure": {"cell": {"a": 4.267, "c": 10.43}, "sites": [["La", "2g", 0, 0.5, 0.2599], ["Mg", "1a", 0, 0, 0], ["Pd", "1b", 0.5, 0.5, 0], ["Pd", "2g", 0, 0.5, 0.6146], ["Si", "1c", 0.5, 0.5, 0.5], ["Si", "1d", 0, 0, 0.5], ["Si", "2g", 0, 0.5, 0.8529]], "relaxed_in": "r²SCAN", "starting_structure": "a calculated one from the Alexandria database"}, "ground_state": {"method": "r²SCAN", "program": "dft", "energy_above_hull_meV_per_atom": 37, "magnetic_order": "none"}, "notes_on_the_results": {"notes": ["The free electrons' plasma energy is 4.44 eV (5.1 across c and 2.8 along c). The plasmon is given for light polarised across c, where the crystal conducts best. That polarisation's ε₁ first rises through zero at 1.76 eV, but with an ε₂ of 16 that is too damped to count as a plasmon. The lowest zero that is sharp, or has little loss, is the plasmon at 14.62 eV.", "For light polarised across c, the ε₂ of the transitions between bands is already over 1 at 0.3 eV, the lowest energy that is looked at, so no onset is given. A clear window, in which it stays under 1 just above the plasmon, is looked for only where the plasmon lies under 5 eV.", "At 633 nm, by axis, ε is −0.73 + 17i across c and 0.98 + 14i along c. Depending on the polarisation, it reflects 52% across c and 47% along c, a contrast of 5 points.", "The absorption of a small sphere of it in water has no strong, clear peak between 0.5 and 5 eV, but rises to 59 μm² per μm³ by 5 eV. The sphere's plasmon needs ε₁ near −3.5 and a small ε₂.", "From 4.60 eV to 5.37 eV, ε₁ is negative for one polarisation and positive for another, and that is the widest of several such stretches. But to count as hyperbolic it has to be larger in size than ε₂ in both, and no such range is 0.05 eV wide. Within that stretch it comes nearest at 5.16 eV, where ε is −0.52 + 6.9i across c and 0.91 + 7.7i along c."]}, "run_times": {"this_property": ["r²SCAN single point with independent-particle optics (10 atoms, 294 k-points, 147-point k-mesh for the optics, 148 bands, k·p interpolation between the k-points): 1.7 min on 4 vCPUs (AMD EPYC)."]}}